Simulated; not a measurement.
{"formula": "CeZnSiH", "space_group": "P3m1", "property": "magnetic ground state among collinear orders", "method": {"name": "r²SCAN", "program": "dft", "known_error": "On compounds of Ce, Yb and the actinides in our tests, it told rightly whether a magnet has a net moment or is an antiferromagnet in 29 of 41, and gave moments to 30 of 43 that have no magnetic order. Its competing phases and elements may have used any of our builds. Put on one zero, their energies agreed within 0.13 meV per atom in nine of ten, but about one magnetic run in fifty ended in another state."}, "notes": ["The moments are spins alone, and a site's is that within a sphere whose radius is about 0.4 of its atom's shortest bond.", "The polarisation is averaged over about 0.1 eV.", "r²SCAN leaves the 4f electron of trivalent Ce at the Fermi level, which can make an insulator a metal. A partly filled 4f shell has several states in r²SCAN, and a calculation can end in one that is up to 0.1 eV per atom above the lowest.", "r²SCAN can give a metal moments that are too large, or that the real one lacks, and can choose the wrong order.", "The moment on Ce is the spin alone, without the orbital moment, which opposes the spin and is usually larger."], "caution": "Some of these results are doubtful; see the notes after them.", "structure": {"cell": {"a": 4.181, "c": 4.361}, "sites": [["Ce", "1a", 0, 0, 0], ["Zn", "1b", "1/3", "2/3", 0.4794], ["Si", "1c", "2/3", "1/3", 0.529], ["H", "1b", "1/3", "2/3", 0.0567]], "relaxed_in": "r²SCAN", "starting_structure": "a calculated one, made by putting other elements into a structure from the Materials Project or the Crystallography Open Database and relaxing it with the learned potential PET-OMat"}, "values": {"magnetic_order": "ferromagnetic", "kind_of_order_is_decided_in_this_method": true, "net_moment_μB_per_formula_unit": 1.0, "magnetisation_T": 0.18, "site_moments_μB": {"Ce": 0.92}, "spin_polarisation_at_fermi_level_percent": 97, "whole_band_gap_of_the_insulating_spin_eV": 0.42, "list_of_orders": [{"order": "parallel spins", "energy_meV_per_magnetic_atom": 0}, {"order": "spins opposed in 2/3 of the Ce–Ce pairs at 4.18 Å, all at 4.36 Å and 2/3 at 7.24 Å", "energy_meV_per_magnetic_atom": 0.2}, {"order": "spins opposed in 2/3 of the Ce–Ce pairs at 4.18 Å, none at 4.36 Å and 2/3 at 7.24 Å", "energy_meV_per_magnetic_atom": 1.7}, {"order": "spins opposed in 2/3 of the Ce–Ce pairs at 4.18 Å, none at 4.36 Å and 1/3 at 7.24 Å", "energy_meV_per_magnetic_atom": 1.9}]}, "ground_state": {"method": "r²SCAN", "program": "dft", "energy_above_hull_meV_per_atom": 0}, "notes_on_the_results": {"notes": ["By their coarse meshes of k-points, the list's energies can be several meV off.", "This is the lowest state found from seven collinear starts. The list's distances and energies, per Ce, are from rougher runs with fewer k-points, on the structure relaxed from parallel spins. With the two compared states relaxed and with the full k-points, the best other state lies 6.6 meV per Ce higher. The list leaves out further states, from +2.5 up.", "It is a half-metal, with its gap in the minority spin.", "The ground state's bands, in r²SCAN, touch or overlap only slightly, and that functional can close a real gap."]}}